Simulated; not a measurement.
{"formula": "MnSc2PuO8", "space_group": "Cmmm", "property": "effective masses", "method": {"name": "r²SCAN without spin–orbit coupling or phonons, as the bare bands' conductivity masses, averaged over each edge's carriers at 300 K", "program": "The DFT code and BoltzTraP2 26.3.1"}, "notes": ["A carrier's mass is the harmonic mean over directions.", "The distance to the next band is the least at one k-point, among the states within 0.1 eV of the edge.", "A density-of-states mass is that of one band with both spins which would hold as many carriers.", "The moments are held in their order, which a real crystal may have lost at 300 K. Another order, even of nearly the same energy, can halve or double a heavy mass.", "Values are capped at 50 mₑ. A heavier mass is only rough, and the interpolation's noise can make it far too light.", "In reality an actinide's 5f bands are much changed by spin–orbit coupling and by correlation, which are left out, so the figures for any edge that is made of them are only a rough guide.", "Coordinates of k are in the reciprocal axes of the conventional cell.", "The remaining notes are on the crystal's structure and ground state.", "A partly filled 5f shell has several states in r²SCAN, and a calculation can end in one that is up to 0.1 eV per atom above the lowest, with another gap and another ranking of the magnetic orders.", "r²SCAN puts the filled 5f levels of plutonium too high and the empty ones too low, so the real gap may be much wider than r²SCAN's, as it was by 1.5 to 2 eV in our tests of three dioxides.", "r²SCAN can choose the wrong magnetic order, or give one to a crystal that really has none."], "caution": "Some of these results are doubtful; see the notes after them.", "values": {"electron_mass_mₑ": 1.6, "electron_masses_by_direction_mₑ": {"along c": 1.2, "along a": 1.4, "along b": 3.0}, "electron_density_of_states_mass_mₑ": 1.0, "effective_density_of_conduction_states_at_300_K_per_cm3": 2.6e+19, "conduction_bottom_at": "zone-boundary point k = (0, 1, 0.5)", "distance_to_the_next_conduction_band_of_its_spin_eV": 0.3, "distance_to_the_conduction_bottom_of_the_other_spin_eV": 0.75, "hole_mass_mₑ": 3.1, "hole_masses_by_direction_mₑ": {"along c": 1.2, "along a": 12, "along b": "over 50"}, "hole_density_of_states_mass_mₑ": 6.9, "effective_density_of_valence_states_at_300_K_per_cm3": 4.5e+20, "valence_top_at": "near k = (0.67, 0.17, 0)", "distance_to_the_next_valence_band_of_its_spin_eV": 0.12, "distance_to_the_valence_top_of_the_other_spin_eV": 0.38}, "structure": {"cell": {"a": 6.572, "b": 6.77, "c": 6.348}, "sites": [["Mn", "2a", 0, 0, 0], ["Sc", "4l", 0, 0.5, 0.231], ["Pu", "2d", 0, 0, 0.5], ["O", "4g", 0.2876, 0, 0], ["O", "4h", 0.3038, 0, 0.5], ["O", "8n", 0, 0.1834, 0.2313]], "relaxed_in": "r²SCAN", "starting_structure": "a calculated one from the Alexandria database"}, "ground_state": {"method": "r²SCAN", "program": "dft", "energy_above_hull_meV_per_atom": 89, "magnetic_order": "ferromagnetic"}, "notes_on_the_results": {"notes": ["Holes, whose edge lies at a point near k = (0.67, 0.17, 0): 1.16 mₑ along c, 11.5 along a and 59 along b, with a harmonic mean of 3.11. Their density-of-states mass, that of one band with both spins which would hold as many carriers as all their valleys do, is 6.90 mₑ. At the edge's own wavevector, the next band of its spin lies 0.41 eV lower. Among the states within 0.1 eV of the edge, that vertical distance falls to about 0.12 eV. The other spin's edge lies about 0.38 eV lower.", "HSE06 puts the valence top at Γ, so the holes' masses may differ from these.", "The gap of these bands, 0.51 eV, is well under HSE06's, 1.73, so their edges may be other states than the real ones, or have other shapes.", "The real crystal may be a metal, without these band edges.", "The remaining notes are on the crystal's structure and ground state.", "The ground state's moments on plutonium are the spins alone, without the orbital moments that spin–orbit coupling brings. The real moments on plutonium, and their order, may be quite different, or they may vanish."], "on_the_method": {"known_error": "We have no test on magnets or on bands as narrow as its holes', whose masses depend strongly on the functional, and whose real carriers often hop as small polarons."}}, "run_times": {"this_property": ["r²SCAN single point with band energies, 5 runs (12 atoms, 256 k-points, spin-polarised): from 9 s (bands at 80 k-points) to 48 s (bands at 320 k-points) on 16 vCPUs, summing to 2.9 min.", "r²SCAN single point with band energies (12 atoms, 256 k-points, bands at 1 k-point, spin-polarised): 83 s on 4 vCPUs (Intel Xeon).", "BoltzTraP2, band interpolation and Boltzmann transport (12 atoms, 6 bands, 576 irreducible k-points): 7 s on 4 vCPUs (AMD EPYC).", "Together these used 52 vCPU-minutes."]}}